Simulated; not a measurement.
{"formula": "K3Na3CrBr8", "space_group": "C2/m", "property": "refractive index and optical absorption", "method": {"name": "r²SCAN+U+rVV10 by independent particles, moved to HSE06's gap, without excitons, local fields, phonons or spin–orbit coupling", "program": "dft", "known_error": "We have no test on magnets, and in our tests on 54 other crystals with direct gaps over 1.2 eV, it missed the refractive index measured below the gap by 3% on average."}, "notes": ["The onsets share the error of HSE06's gap. In our tests on 44 magnetic insulators of 3d metals, HSE06 missed the measured gap, mostly an edge of absorption, by 0.7 eV on average, and was usually too wide.", "Coordinates of k are in the reciprocal axes of the conventional cell.", "The remaining notes are on the crystal's structure and ground state.", "In our tests on five chlorides and bromides, the gap in r²SCAN with a U was up to 1.5 eV too narrow.", "r²SCAN+U+rVV10 can choose the wrong magnetic order, or give one to a crystal that really has none.", "With a U, an order of the d orbitals can distort a crystal far more than it really does."], "caution": "Some of these results are doubtful; see the notes after them.", "structure": {"cell": {"a": 14.835, "b": 8.435, "c": 8.913, "beta": 123.75}, "sites": [["K", "2a", 0, 0, 0], ["K", "4e", 0.25, 0.25, 0], ["Na", "2d", 0, 0.5, 0.5], ["Na", "4f", 0.25, 0.25, 0.5], ["Cr", "2c", 0, 0, 0.5], ["Br", "4i", 0.2454, 0, 0.7253], ["Br", "4i", 0.2599, 0, 0.2785], ["Br", "8j", 0.0077, 0.2202, 0.3034]], "relaxed_in": "r²SCAN+U+rVV10 (U = 1 eV on Cr)", "starting_structure": "a calculated one from the Alexandria database"}, "values": {"refractive_index_at_long_wavelengths": 1.64, "electronic_permittivity": 2.69, "refractive_index_at_589_nm": 1.67, "refractive_index_at_589_nm_by_polarisation": {"nearly perpendicular to the bc plane": 1.65, "along b": 1.67, "at 5° from c": 1.67}, "birefringence_at_long_wavelengths": 0.023, "birefringence_at_589_nm": 0.024, "abbe_number": 34, "onset_of_direct_absorption_at_1_per_μm_eV": 3.0, "onset_above_band_gap_eV": 0.08, "onset_of_direct_absorption_at_10_per_μm_eV": 6.48, "direct_absorption_at_589_nm_per_μm": 0, "efficiency_of_an_ideal_solar_cell_0.5_μm_thick_by_direct_absorption_percent": 1.6}, "ground_state": {"method": "r²SCAN+U+rVV10", "program": "dft", "energy_above_hull_meV_per_atom": 29, "magnetic_order": "ferromagnetic", "kind_of_order_is_decided_in_this_method": false}, "notes_on_the_results": {"notes": ["Every transition is moved up by 1.56 eV, which makes the least direct gap 2.99 eV, as in HSE06. The band gap in HSE06 is 2.92 eV, and without phonons nothing is absorbed between the two.", "The transition across r²SCAN+U+rVV10's least direct gap, at a point near k = (0, 0.47, 0.48), is weak: its Kane energy 2|p|²/m is 0.06 eV, as a mean over polarisations. No transition at that point up to 3.0 eV higher has a mean Kane energy of 1 eV.", "The polarisations' onsets lie close together: their spread, from where one reaches 1 per μm to where all do, is 0.07 eV.", "Up to 10 eV, the mean ε₂, smoothed by 0.1 eV, has peaks of 0.39 at 5.8 eV, 1.3 at 6.7 eV and 4.2 at 9.6 eV.", "Sunlight (AM1.5G) offers 2.3 mA/cm² above the band gap of 2.92 eV, of which a film 500 nm thick on a mirror, with no reflection at its front, absorbs 0.7 by direct transitions. With only the radiative loss of a perfect absorber with that gap, a film's efficiency would be 1.6%. That is as uncertain as the absorption near the edge.", "The shift exceeds the gap that it corrects, so the strength of the absorption near the edge is uncertain. Where that absorption is strong, the index is uncertain too, even at long wavelengths. In a magnet one shift for all transitions is crude, and those within an ion's own shell, which colour many such crystals, are missing.", "The remaining notes are on the crystal's structure and ground state.", "The crystal's relaxation began in space group R-3m with 15 atoms in the primitive cell, and didn't keep that symmetry.", "The magnetic order is undecided, since the lowest states are too close to rank with confidence. The spins lie 8.4 Å or more apart and hardly couple, so they would be paramagnetic at all but the lowest temperatures.", "The gap depends on the order: in r²SCAN+U+rVV10 and on the same k-points, another state, with opposed spins and no net moment, has a gap that is 0.05 eV wider."]}, "run_times": {"this_property": ["HSE06 single point with band energies (15 atoms, 16 k-points, bands at 5 k-points, spin-polarised): 86 s on 16 vCPUs (Intel Xeon).", "r²SCAN+U+rVV10 single point with independent-particle optics (15 atoms, 100 k-points, 150 bands, k·p interpolation between the k-points, spin-polarised): 82 s on 16 vCPUs (Intel Xeon).", "r²SCAN+U+rVV10 single point with independent-particle optics (15 atoms, 100 k-points, 1 k-point for the optics, 30 empty bands, spin-polarised): 73 s on 16 vCPUs (Intel Xeon).", "Together these used 64 vCPU-minutes."]}}